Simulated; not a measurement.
{"conductor": "Ru (hcp)", "grain_boundary": "asymmetric 70° boundary (10 -6 -4 1)/(8 -6 -2 -9)", "guest": "C", "series": ["C at the asymmetric 70° boundary (10 -6 -4 1)/(8 -6 -2 -9) of Ru (hcp)", "1.99 guests per nm² at the asymmetric 70° boundary (10 -6 -4 1)/(8 -6 -2 -9) of Ru (hcp)"], "method_of_the_energies": "Plane-wave PAW DFT in our DFT code, at 0 K, without vibrations or spin–orbit coupling. The periodic cell has 240 atoms, and two boundaries about 16 Å apart, which an inversion makes alike. r²SCAN relaxed its atoms (to 0.015 eV/Å, on a coarser mesh, and without the program's test for saddles) and its third vector. The energies are single points on a mesh of 20 k-points in the whole zone, in a single layer along the normal, with a Gaussian smearing of 0.15 eV extrapolated to none, and with the search for lower electronic states on. Those in PBEsol and RPBE are on r²SCAN's structures, scaled evenly to each method's own bulk volume. The plane waves fade out smoothly around 540 eV in r²SCAN, 510 eV in PBEsol and 510 eV in RPBE. The segregation energy is the mean cost of moving a guest to the boundary from the perfect crystal, so a negative one favours the boundary. In the perfect crystal the guest has the lowest of 3 forms that r²SCAN relaxed, in holes that a learned potential proposed or in an atom's place. That cell is fixed, and has 144 sites and 66 k-points. Any of the host's atoms that are gained or lost count at the bulk's energy. The clean boundary has the same cutoffs and k-points.", "method_of_the_resistance": "Landauer transmission at zero bias between two semi-infinite perfect crystals, from plane-wave PAW DFT in our DFT code, in r²SCAN, PBEsol and LAK (the meta-GGA of Lebeda, Aschebrock and Kümmel), all on one structure. The junction's potential comes from a slab of 345 atoms, with about 15 Å or more of each crystal, k-points that span 38 Å or more, a Gaussian smearing of 0.1 eV and no search for lower electronic states. Each crystal's potential comes from a bulk run of its own. The plane waves fade out smoothly around 540 eV in r²SCAN, 510 eV in PBEsol and 570 eV in LAK. The conductance per area, G, is averaged over the electrons' energies at 300 K, with the atoms at rest, and is summed over 52 inequivalent k-points in r²SCAN, on a fixed mesh of 10×10. With G₁ and G₂ the perfect crystals' ballistic conductances, the specific resistance is 1/G − (1/G₁ + 1/G₂)/2, a formula that takes the arriving electrons' directions to be randomised. 1 fΩ m² is 10⁻¹⁵ Ω m². The junction is one boundary of the periodic cell, cut midway to the next on each side, and not relaxed again. The program's second, refined self-consistent run was left out.", "structure_found_by": "The clean boundary is the lowest that r²SCAN relaxed after a search on learned potentials. Each of its repeats was given 2 guests. 2 independent searches, and one more from their best, made 3,543 trials on the learned NEP89 and PET-MAD-XS, many with annealing, that varied the guests' places and the host's atoms. The learned PET-MAD ranked the best, and another learned potential annealed the lowest again, which led to this form. r²SCAN relaxed 11 candidates, and this is the lowest that ended soundly, as the relaxation's mesh ranked them. No larger repeat was tried, and the search kept the boundary to a layer about 10 Å thick. The host could rebuild, so the added resistance includes any change of the host's own form, and the segregation energy any gain that the clean boundary's search had missed.", "tests": "For three lone O and C atoms at such boundaries in Ru and Cu, finer meshes at the boundary changed the segregation energy by at most 0.025 eV (2.5%). A finer sum over k-points, with 15 Å of each crystal in place of 11, changed the added resistance by at most 3% of itself. Thicker grains weren't tested with a guest. Without one, grains about 1.7 times as thick changed the resistance by 7% in MoSi2, by 4% in Cu and by under 2% in seven other conductors. On 15 ordered grain boundaries in 11 conductors, 25 Å of each crystal in the slab changed the resistance by at most 0.5%. As a second code, SIESTA with TBtrans repeated 21 of our smaller general boundaries and faults in PBEsol, on the same structures and by the same formula. Of those, 9 had guests, and all were drawn at random. Our DFT code's whole resistance differed from SIESTA's by a median 0.9%, and by at most 19%.", "lab_check": "We found no usable measurement of what a known amount of an impurity adds to a boundary's resistance. On elemental metals' clean boundaries this method missed its lab check, as in earlier studies, since real polycrystals resisted up to several times as much. These energies haven't been compared with measurements.", "geometry": {"chosen": "At random, from the boundaries with unlike planes on the two sides that fit a small periodic cell, are turned by over 15° and lie over 10° from a symmetric one. It stands for a general boundary, but isn't a draw from a real film's.", "lower grain": {"plane": "(10 -6 -4 1)", "along_x": "[0 -1 1 -2]"}, "upper grain": {"plane": "(8 -6 -2 -9)", "along_x": "[-2 -5 7 0]"}, "disorientation_deg": 70, "that_smallest_equivalent_rotation's_axis_from_the_boundary's_normal_deg": 36, "largest_strain_of_either_grain_in_the_plane_percent": 0.14, "r²SCAN_lattice_constants_A": [2.704, 2.704, 4.262]}, "doubts": ["Some of these results are doubtful; see the notes after them."], "guests_per_nm2": 1.99, "segregation_energy_eV": {"r²SCAN": -1.58, "PBEsol": -1.62, "RPBE": -1.38}, "resistance": {"r²SCAN": {"specific_resistance_fOhm_m2": 0.733, "conductance_per_fOhm_m2": 0.7314, "perfect_crystal's_ballistic_conductance_per_fOhm_m2": {"lower grain": 1.48, "upper grain": 1.69}, "percent_of_channels_reflected": {"lower grain": 50.7, "upper grain": 56.6}, "percent_that_must_reflect_for_want_of_a_channel_at_the_same_wavevector_of_this_cell": {"lower grain": 0.0, "upper grain": 12.0}, "change_in_the_resistance_on_every_other_k_point_percent": 0.5}, "PBEsol": {"specific_resistance_fOhm_m2": 0.736, "conductance_per_fOhm_m2": 0.7287, "perfect_crystal's_ballistic_conductance_per_fOhm_m2": {"lower grain": 1.48, "upper grain": 1.68}, "percent_of_channels_reflected": {"lower grain": 50.6, "upper grain": 56.6}, "percent_that_must_reflect_for_want_of_a_channel_at_the_same_wavevector_of_this_cell": {"lower grain": 0.0, "upper grain": 13.0}, "change_in_the_resistance_on_every_other_k_point_percent": 0.4}, "LAK": {"specific_resistance_fOhm_m2": 0.739, "conductance_per_fOhm_m2": 0.7287, "perfect_crystal's_ballistic_conductance_per_fOhm_m2": {"lower grain": 1.48, "upper grain": 1.69}, "percent_of_channels_reflected": {"lower grain": 50.9, "upper grain": 56.8}, "percent_that_must_reflect_for_want_of_a_channel_at_the_same_wavevector_of_this_cell": {"lower grain": 0.0, "upper grain": 12.0}, "change_in_the_resistance_on_every_other_k_point_percent": 0.4}}, "its_range_across_methods_as_percent_of_their_mean": 0.8, "resistivity_that_one_such_boundary_across_a_line_every_10_nm_would_add_uOhm_cm": {"r²SCAN": 7.33, "PBEsol": 7.36, "LAK": 7.39}, "the_clean_boundary": {"r²SCAN_energy_J_m2": 2.21, "specific_resistance_fOhm_m2": {"r²SCAN": 0.76, "PBEsol": 0.763, "LAK": 0.765}}, "added_resistance": {"fOhm_m2": {"r²SCAN": -0.026, "PBEsol": -0.027, "LAK": -0.026}, "as_percent_of_the_clean": {"r²SCAN": -3.4, "PBEsol": -3.5, "LAK": -3.4}, "agreement": "Every method has the resistance fall.", "fOhm_m2_on_every_other_k_point": {"r²SCAN": -0.025, "PBEsol": -0.025, "LAK": -0.026}}, "the_boundary": {"about": "In r²SCAN, against the perfect crystal with as many atoms. An atom is disturbed if its dozen or so nearest neighbours lie, as a root mean square, over 0.26 Å from their places on either side. Those counts, the distances and the holes are of the host's atoms alone. A guest's neighbours reach to 1.25 times its shortest bond to another element, allowing for the atoms' sizes.", "guests": [{"height_over_the_boundary's_plane_A": 0.0, "neighbours_A": [["Ru", 2.05], ["Ru", 2.06], ["Ru", 2.13], ["Ru", 2.17], ["Ru", 2.21], ["Ru", 2.23]], "Voronoi_volume_A3": 10.7, "Bader_charge_e": -0.87}, {"height_over_the_boundary's_plane_A": -1.0, "neighbours_A": [["Ru", 2.0], ["Ru", 2.04], ["Ru", 2.08], ["Ru", 2.09], ["Ru", 2.13]], "Voronoi_volume_A3": 10.2, "Bader_charge_e": -0.8}], "the_guest_in_the_bulk": {"sort": "an added atom", "neighbours_A": [["Ru", 2.0], ["Ru", 2.0], ["Ru", 2.0], ["Ru", 2.0], ["Ru", 2.0], ["Ru", 2.0]], "Voronoi_volume_A3": 8.0, "Bader_charge_e": -0.9}, "with_the_guests": {"repeat's_area_A2": 100.7, "excess_volume_A3_per_A2": 0.36, "disturbed_atoms_per_nm2": 34.7, "thickness_of_their_layer_A": 5.5, "change_in_pairs_within_3.24_A_per_nm2": {"Ru–Ru": -20.8}, "shortest_distances_A": {"Ru–Ru": {"here": 2.38, "in_the_bulk": 2.64}}, "roomiest_hole's_distance_to_its_atoms_A": {"here": 2.1, "in_the_bulk": 1.89}}, "clean": {"repeat's_area_A2": 100.7, "excess_volume_A3_per_A2": 0.29, "disturbed_atoms_per_nm2": 38.7, "thickness_of_their_layer_A": 6.9, "change_in_pairs_within_3.24_A_per_nm2": {"Ru–Ru": -16.9}, "shortest_distances_A": {"Ru–Ru": {"here": 2.39, "in_the_bulk": 2.64}}, "roomiest_hole's_distance_to_its_atoms_A": {"here": 2.11, "in_the_bulk": 1.89}}}, "structure": {"repeat_in_the_plane_A": [[9.7382, 0.0, 0.0], [4.1066, 10.3436, 0.0]], "lower_crystal": {"fills_the_heights_below_A": -0.134, "vectors_A": [[-9.7382, 0.0, 0.0], [-4.1066, -10.3436, 0.0], [-3.7427, -2.0334, 0.2681]], "atoms_A": [["Ru", 10.287, 10.174, 0.022], ["Ru", 8.791, 8.656, 1.586]]}, "atoms_between_A": [["Ru", 3.565, 0.165, -0.023], ["Ru", 10.28, 10.179, 0.023], ["Ru", 3.917, 8.48, 0.257], ["Ru", 6.541, 8.144, 0.309], ["Ru", 9.914, 6.451, 0.523], ["Ru", 2.801, 6.115, 0.56], ["Ru", 6.176, 4.412, 0.786], ["Ru", 8.798, 4.067, 0.803], ["Ru", 2.44, 2.376, 1.039], ["Ru", 5.055, 2.031, 1.077], ["Ru", 8.417, 0.345, 1.301], ["Ru", 1.314, 0.004, 1.358], ["Ru", 8.786, 8.667, 1.598], ["Ru", 11.404, 8.324, 1.65], ["Ru", 5.039, 6.632, 1.884], ["Ru", 7.671, 6.288, 1.906], ["Ru", 11.059, 4.591, 2.097], ["Ru", 3.932, 4.25, 2.149], ["Ru", 7.3, 2.541, 2.381], ["Ru", 9.942, 2.198, 2.402], ["Ru", 3.553, 0.526, 2.7], ["Ru", 6.162, 0.18, 2.742], ["Ru", 3.92, 8.84, 2.938], ["Ru", 6.533, 8.509, 2.988], ["Ru", 9.914, 6.813, 3.206], ["Ru", 2.782, 6.493, 3.243], ["Ru", 8.815, 4.411, 3.424], ["Ru", 6.191, 4.753, 3.46], ["Ru", 2.45, 2.71, 3.74], ["Ru", 5.061, 2.397, 3.769], ["Ru", 8.428, 0.667, 3.991], ["Ru", 1.329, 0.33, 4.06], ["Ru", 11.369, 8.699, 4.321], ["Ru", 8.762, 9.027, 4.325], ["Ru", 7.642, 6.652, 4.51], ["Ru", 5.045, 6.982, 4.525], ["Ru", 3.963, 4.622, 4.766], ["Ru", 11.07, 4.934, 4.772], ["Ru", 9.959, 2.576, 5.014], ["Ru", 7.335, 2.841, 5.034], ["Ru", 3.537, 0.917, 5.429], ["Ru", 6.123, 0.548, 5.519], ["Ru", 3.914, 9.1, 5.62], ["Ru", 6.582, 8.761, 5.894], ["Ru", 9.859, 7.177, 5.919], ["Ru", 8.828, 4.777, 5.943], ["Ru", 12.372, 6.906, 5.949], ["Ru", 6.244, 5.367, 6.225], ["Ru", 5.108, 2.952, 6.286], ["C", 8.599, 8.705, 6.427], ["Ru", 2.431, 3.105, 6.482], ["Ru", 8.452, 0.903, 6.555], ["Ru", 1.265, 0.629, 6.731], ["Ru", 3.81, 5.244, 7.174], ["Ru", 11.461, 8.979, 7.259], ["C", 4.94, 8.911, 7.387], ["Ru", 10.862, 5.248, 7.472], ["Ru", 9.742, 2.85, 7.486], ["Ru", 7.087, 2.478, 7.848], ["Ru", 7.917, 7.37, 7.868], ["Ru", 9.04, 9.825, 8.025], ["Ru", 8.184, 4.824, 8.241], ["Ru", 4.385, 2.031, 8.367], ["Ru", 5.327, 7.018, 8.376], ["Ru", 5.636, 4.434, 8.659], ["Ru", 6.403, 9.452, 8.725], ["Ru", 1.853, 1.776, 8.895], ["Ru", 12.324, 6.735, 8.989], ["Ru", 3.74, 9.073, 9.137], ["Ru", 2.921, 4.073, 9.153], ["Ru", 8.938, 1.378, 9.34], ["Ru", 9.731, 6.366, 9.591], ["Ru", 10.855, 8.781, 9.762], ["Ru", 10.123, 3.75, 9.773], ["Ru", 6.349, 1.019, 9.843], ["Ru", 7.048, 6.011, 10.163], ["Ru", 7.465, 3.343, 10.249], ["Ru", 8.222, 8.351, 10.323], ["Ru", 3.748, 0.591, 10.415], ["Ru", 4.464, 5.669, 10.617], ["Ru", 4.84, 2.97, 10.736], ["Ru", 1.099, 0.24, 10.873], ["Ru", 5.586, 8.031, 10.899], ["Ru", 11.619, 5.278, 11.207], ["Ru", 2.242, 2.618, 11.326], ["Ru", 12.321, 10.213, 11.421], ["Ru", 12.714, 7.653, 11.446], ["Ru", 8.968, 4.92, 11.749], ["Ru", 9.349, 2.249, 11.809], ["Ru", 9.702, 9.85, 11.97], ["Ru", 10.1, 7.278, 12.018], ["Ru", 6.347, 4.528, 12.29], ["Ru", 6.719, 1.88, 12.326], ["Ru", 7.086, 9.499, 12.514], ["Ru", 7.468, 6.914, 12.558], ["Ru", 3.731, 4.155, 12.812], ["Ru", 4.109, 1.514, 12.863], ["Ru", 4.463, 9.138, 13.049], ["Ru", 4.845, 6.539, 13.088], ["Ru", 10.838, 3.79, 13.351], ["Ru", 1.476, 1.157, 13.393], ["Ru", 11.592, 8.771, 13.584], ["Ru", 11.968, 6.175, 13.637], ["Ru", 8.216, 3.412, 13.874], ["Ru", 8.598, 0.787, 13.918], ["Ru", 8.966, 8.407, 14.131], ["Ru", 9.34, 5.806, 14.177], ["Ru", 5.598, 3.044, 14.415], ["Ru", 5.981, 0.418, 14.452], ["Ru", 6.339, 8.041, 14.666], ["Ru", 6.717, 5.432, 14.719], ["Ru", 2.978, 2.682, 14.948], ["Ru", 3.354, 0.048, 14.985], ["Ru", 3.725, 7.669, 15.2], ["Ru", 4.101, 5.058, 15.249], ["Ru", 10.092, 2.309, 15.48], ["Ru", 4.839, 10.034, 15.519], ["Ru", 10.838, 7.304, 15.741], ["Ru", 11.215, 4.694, 15.788], ["Ru", 7.473, 1.937, 16.018], ["Ru", 11.957, 9.664, 16.06]], "upper_crystal": {"fills_the_heights_above_A": 16.168, "vectors_A": [[-9.7382, 0.0, 0.0], [-4.1066, -10.3436, 0.0], [0.7426, 4.988, 0.2679]], "atoms_A": [["Ru", 7.472, 1.943, 16.012], ["Ru", 7.85, -0.673, 16.056]]}}, "notes_on_the_results": {"doubts": ["The host has changed its form, which the added resistance includes. With the guests taken out again, r²SCAN relaxes it to 0.50 eV a repeat above the clean form, where it has 0.734 fΩ m² against the clean form's 0.76.", "Fewer than two of the independent searches ended on a form that r²SCAN puts within 0.03 J/m² of this one, so a lower one may well exist."]}, "run_times": ["search for the boundary's low forms, on the learned potentials NEP89, PET-MAD-XS and PET-MAD, 3 runs: 3,680 to 3,713 s each on 32 vCPUs (AMD EPYC, Intel Xeon).", "anneals by molecular dynamics, and relaxations with a learned potential, and not DFT (240 atoms): 640 s on one shared H100.", "r²SCAN relaxation of a form of the boundary, in our DFT code, 11 runs (240 atoms): 18 to 32 s each on one H200.", "r²SCAN single points of the grains' perfect crystals, in our DFT code, 2 runs (2 atoms): 10 to 12 s each on one H200.", "r²SCAN relaxation of the clean boundary, in our DFT code (236 atoms): 16 s on one H200.", "relaxations of the guest in the perfect crystal's holes, on the learned potential PET-MAD (145 atoms): 63 s on 16 vCPUs (Intel Xeon).", "r²SCAN relaxation of the guest in the perfect crystal, in our DFT code, 3 runs (144 to 145 atoms): 190 to 307 s each on 16 vCPUs (AMD EPYC).", "r²SCAN single point of the perfect supercell, in our DFT code (144 atoms): 56 s on 16 vCPUs (AMD EPYC).", "r²SCAN single point of the guest in the perfect crystal, in our DFT code (145 atoms): 96 s on one H200.", "r²SCAN single point of the perfect supercell, in our DFT code (144 atoms): 72 s on one H200.", "PBEsol relaxation of the bulk, in our DFT code (2 atoms): 8 s on 16 vCPUs (AMD EPYC).", "PBEsol single point of the guest in the perfect crystal, in our DFT code (145 atoms): 54 s on one H200.", "PBEsol single point of the perfect supercell, in our DFT code (144 atoms): 40 s on one H200.", "RPBE relaxation of the bulk, in our DFT code (2 atoms): 9 s on 16 vCPUs (AMD EPYC).", "RPBE single point of the guest in the perfect crystal, in our DFT code (145 atoms): 67 s on one H200.", "RPBE single point of the perfect supercell, in our DFT code (144 atoms): 44 s on one H200.", "r²SCAN single point of the bicrystal with its guests, in our DFT code (240 atoms): 97 s on one H200.", "PBEsol single point of the bicrystal with its guests, in our DFT code (240 atoms): 46 s on one H200.", "PBEsol single points of the grains' perfect crystals, in our DFT code (2 atoms): 13 s on one H200.", "RPBE single point of the bicrystal with its guests, in our DFT code (240 atoms): 48 s on one H200.", "RPBE single points of the grains' perfect crystals, in our DFT code (2 atoms): 9 s on one H200.", "r²SCAN single point of the bicrystal, in our DFT code (236 atoms): 90 s on one H200.", "PBEsol single point of the bicrystal, in our DFT code (236 atoms): 50 s on one H200.", "RPBE single point of the bicrystal, in our DFT code (236 atoms): 46 s on one H200.", "r²SCAN transmission in our DFT code, 3 runs (343 to 345 atoms): 297 to 331 s each on one H200.", "PBEsol transmission in our DFT code, 2 runs (343 to 345 atoms): 279 to 312 s each on one H200.", "LAK transmission in our DFT code, 2 runs (343 to 345 atoms): 324 to 380 s each on one H200.", "r²SCAN relaxation of the boundary with its guests taken out again, in our DFT code (236 atoms): 20 s on one H200."]}